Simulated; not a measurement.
{"formula": "NiHfCl6", "space_group": "P-31c", "property": "magnetic ordering temperature, exchange couplings and magnons", "method": {"name": "r²SCAN+U+rVV10 (U = 2.4 eV on Ni) fit to collinear orders' energies, with a classical Monte Carlo", "program": "The DFT code and UppASD 6.0.2", "known_error": "On oxides and fluorides with a U it was mostly too low, and came within a quarter of the measured ordering temperature for 7 of 9 in our first test but only 1 of 11 in a second, where it gave 0.1 to 2 times the measured one, and it was far too high for a ferromagnetic iodide."}, "notes": ["The couplings are from the energies of collinear orders, with the relaxed crystal held. 10 runs were made, in cells of up to 32 atoms. The k-meshes have 15 to 32 points.", "The Curie–Weiss temperature is much rougher than an ordering temperature, and can have the wrong sign where couplings compete.", "A coupling's neighbours are the number of such pairs that an atom of its first site has, on average.", "With the same couplings, quantum spins S would have mean-field and Curie–Weiss temperatures (S + 1)/S times as large as these classical ones.", "With a U the couplings and magnons may still be too strong. Classical spins order too low, which can hide that in the temperature.", "The values leave out spin–orbit coupling.", "The remaining notes are on the crystal's structure and ground state.", "In our tests on five chlorides and bromides, the gap in r²SCAN with a U was up to 1.5 eV too narrow.", "r²SCAN+U+rVV10 can choose the wrong magnetic order, or give one to a crystal that really has none."], "caution": "Some of these results are doubtful; see the notes after them.", "values": {"neel_temperature_K": 4.1, "mean_field_temperature_K": 4.8, "curie_weiss_temperature_K": -1.5, "model_keeps_the_order": true, "magnon_bandwidth_meV": 1.5, "mean_spins_with_what_they_induce_μB": {"Ni": 2.0}, "chief_couplings": [{"pair": "Ni–Ni", "distance_Å": 5.85, "neighbours": 2, "spins": "opposed", "J_meV": 0.01}, {"pair": "Ni–Ni", "distance_Å": 6.15, "neighbours": 6, "spins": "parallel", "J_meV": 0.07}, {"pair": "Ni–Ni", "distance_Å": 8.49, "neighbours": 6, "spins": "opposed", "J_meV": -0.14}]}, "structure": {"cell": {"a": 6.155, "c": 11.708}, "sites": [["Ni", "2a", 0, 0, 0.25], ["Hf", "2c", "1/3", "2/3", 0.25], ["Cl", "12i", 0.0165, 0.3287, 0.131]], "relaxed_in": "r²SCAN+U+rVV10 (U = 2.4 eV on Ni)", "starting_structure": "a calculated one, made by putting other elements into a structure from the Materials Project or the Crystallography Open Database and relaxing it with the learned potential PET-OMat"}, "ground_state": {"method": "r²SCAN+U+rVV10", "program": "dft", "energy_above_hull_meV_per_atom": 0, "magnetic_order": "antiferromagnetic"}, "notes_on_the_results": {"notes": ["They are fitted to E = −Σ J e·e over pairs of unit vectors, so a positive J favours parallel spins. There are 3 couplings, out to 8.5 Å, which take in those of longer bonds. The fit has no separate term for one bond within that reach, at 8.49 Å, so its coupling is either missing or taken in by others. The fit misses the energies by 0.00 meV per spin, where those energies span 0.84 meV per spin.", "All of one atom's couplings add up to: Ni +1.25 meV. In such a sum each counts as positive where it favours this order. In the model, parallel spins lie 0.82 meV per spin above this order, with the structure held.", "In the model this order is stable against every small turn, so no spiral, canting or other order lies lower.", "The order's stiffness depends on distant couplings, which stand in for all longer ones, so the Monte Carlo's figure is rough.", "The magnons are from linear spin-wave theory without anisotropy, and long waves travel at 0.73 km/s. But the long waves depend too much on distant couplings for that to be given as a value."]}, "run_times": {"this_property": ["r²SCAN+U+rVV10 single point, 2 runs (16 atoms, 32 k-points, spin-polarised): 25 to 29 s each on 4 vCPUs (Intel Xeon).", "r²SCAN+U+rVV10 single point, 8 runs (32 atoms, spin-polarised): from 12 s (16 k-points) to 26 s (15 k-points) on 16 vCPUs, summing to 2.6 min.", "UppASD, classical Heisenberg Monte Carlo temperature scan with the model's ground state and spin waves (2 spins and 14 couplings per cell, supercells of some thousands of spins): 23 s on 16 vCPUs (AMD EPYC).", "Together these used 51 vCPU-minutes."]}}